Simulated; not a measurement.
{"formula": "KGdAuSe3", "space_group": "Cmcm", "property": "relaxed structure and formation energy", "method": {"name": "r²SCAN+rVV10", "program": "dft", "known_error": "On compounds with a large volume per atom in our tests, it missed measured formation enthalpies by 0.06 eV per atom and volumes by 1.7% on average. Its competing phases and elements may have used any of our builds. Put on one zero, their energies agreed within 0.13 meV per atom in nine of ten, but about one magnetic run in fifty ended in another state."}, "notes": ["The values with spin–orbit coupling rest on a further run, with no atom moved and the spins started along c. All the others leave it out.", "The hull is built from a list of measured and predicted phases of these elements, in the same method. Most of those were relaxed by a learned potential and then loosely by DFT, which in a few left the potential's cell as it was.", "In our tests the cohesive energies of 22 transition metals missed by 0.4 eV per atom on average, and a compound carries its elements' errors in proportion.", "The states at the Fermi level are averaged over about 0.1 eV.", "A label such as Se1 counts that element's sites, in the structure's order.", "Our list of phases has no other structure of this formula, so none was compared."], "caution": "Some of these results are doubtful; see the notes after them.", "values": {"formation_energy_eV_per_atom": -1.255, "energy_above_hull_meV_per_atom": 124, "cohesive_energy_eV_per_atom": 4.11, "band_gap_eV": 0.0, "states_at_fermi_level_per_eV_per_atom": 0.6, "unenhanced_sommerfeld_coefficient_mJ_per_K2_per_mol_of_atoms": 1.42, "density_g_per_cm3": 6.49, "volume_Å3_per_atom": 26.89, "magnetic_order": "ferromagnetic", "kind_of_order_is_decided_in_this_method": false, "net_moment_μB_per_formula_unit": 6.52, "formation_energy_with_spin_orbit_eV_per_atom": -1.258, "band_gap_with_spin_orbit_eV": 0.0, "states_at_fermi_level_with_spin_orbit_per_eV_per_atom": 0.61, "dimensions_of_bonding": 3, "is_polar": false, "nearest_neighbours_Å": {"Au–Se": 2.56, "Gd–Se": 2.9, "K–Se": 3.3}, "neighbours": {"K": "8 Se (2 at 3.30, 4 at 3.35 and 2 at 3.72 Å)", "Gd": "6 Se (4 at 2.90 and 2 at 2.91 Å) and 4 Au at 3.38 Å [GdSe₆ octahedron, angles 85 to 95°]", "Au": "4 Se (2 at 2.56 and 2 at 2.62 Å) and 4 Gd at 3.38 Å [AuSe₄ tetrahedron, angles 103 to 112°]", "Se1": "2 Au at 2.62 Å (103° apart), 2 Gd at 2.91 Å and 2 K at 3.30 Å", "Se2": "1 Au at 2.56 Å, 2 Gd at 2.90 Å and 3 K (2 at 3.35 and 1 at 3.72 Å)"}, "shortest_distances_of_other_pairs_Å": {"K–Au": 3.79}, "lowest_mixture_of_other_formulas": [{"formula": "KGdSe2", "space_group": "R-3m", "share_of_atoms": 0.667, "formation_energy_eV_per_atom": -2.023, "structure_is_by_analogy": true}, {"formula": "AuSe", "space_group": "C2/m", "share_of_atoms": 0.333, "formation_energy_eV_per_atom": -0.088, "structure_is_from": "the Materials Project"}], "energy_above_that_mixture_meV_per_atom": 124}, "structure": {"cell": {"a": 4.094, "b": 14.841, "c": 10.622}, "sites": [["K", "4c", 0, 0.2454, 0.25], ["Gd", "4a", 0, 0, 0], ["Au", "4c", 0, 0.5304, 0.25], ["Se", "4c", 0, 0.9199, 0.25], ["Se", "8f", 0, 0.3673, 0.5557]], "relaxed_in": "r²SCAN+rVV10", "before_relaxation": {"source": "a guess, made by putting other elements into a structure that a learned potential had relaxed, and scaling its cell", "space_group": "Cmcm", "cell": {"a": 4.16, "b": 15.164, "c": 10.576}, "sites": [["K", "4c", 0, 0.2503, 0.25], ["Gd", "4a", 0, 0, 0], ["Au", "4c", 0, 0.5388, 0.25], ["Se", "4c", 0, 0.9339, 0.25], ["Se", "8f", 0, 0.3774, 0.5456]]}}, "notes_on_the_results": {"notes": ["DFT reaches this structure both by itself and after a learned potential has taken the relaxation's first steps. No distortion of lower symmetry was looked for, except any that an order of spins or orbitals brings, so the crystal may be unstable against one.", "Through its 6 Se, Gd shares edges with 2 Gd and 4 Au, and corners with 2 Gd (Gd–Se–Gd 132°). Through its 4 Se, Au shares edges with 4 Gd, and corners with 2 Au (Au–Se–Au 103°). That count leaves out K.", "The formation energy is relative to bcc K, ferromagnetic hcp Gd, fcc Au and trigonal Se.", "The magnetic order is undecided, since the lowest states are too close to rank with confidence.", "r²SCAN+rVV10 can choose the wrong magnetic order in a metal."]}, "run_times": {"relaxation_and_ground_state": ["The learned potential PET-OMat, first guess at the structure, which DFT may not use (12 atoms): 10 s on 4 vCPUs (AMD EPYC).", "r²SCAN+rVV10 single point, 2 runs (12 atoms, 48 k-points, spin-polarised): 40 to 43 s each on 4 vCPUs (Intel Xeon).", "r²SCAN+rVV10 single point, 16 runs (spin-polarised): from 13 s (12 atoms, 144 k-points, light settings) to 2.0 min (24 atoms, 96 k-points, light settings) on 16 vCPUs (Intel Xeon), summing to 13 min.", "r²SCAN+rVV10 relaxation, 3 runs (spin-polarised): from 24 s (12 atoms, 81 k-points, 6 steps) to 2.1 min (24 atoms, 80 k-points, 4 steps) on 16 vCPUs (Intel Xeon), summing to 3.2 min.", "r²SCAN+rVV10 single point with band energies (12 atoms, 320 k-points, bands at 160 k-points, spin-polarised): 49 s on 16 vCPUs (Intel Xeon).", "r²SCAN+rVV10 single point with density of states (12 atoms, 81 k-points, 648-point k-mesh for the density of states, spin-polarised): 43 s on 16 vCPUs (Intel Xeon).", "r²SCAN+rVV10+SOC single point with density of states (12 atoms, 81 k-points, 648-point k-mesh for the density of states): 60 s on 16 vCPUs (Intel Xeon).", "Together these used 5.1 vCPU-hours."]}}